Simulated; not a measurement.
{"formula": "NiPt6Cu", "space_group": "P4/mmm", "property": "plasma frequency and Fermi velocity", "method": {"name": "r²SCAN", "program": "The DFT code and BoltzTraP2 26.3.1", "known_error": "In our tests on 28 metals, its plasma frequencies missed the measured ones by 13% in the median and were mostly too high, most of all in the magnets Fe and FeSn, at 1.7 and 2.6 times the measured."}, "notes": ["BoltzTraP2 interpolated the bands from 10736 irreducible k-points. The sums over the Fermi surface are at 300 K, without spin–orbit coupling. The plasma frequency is Drude's, unscreened. All electrons are taken to have one mean free path λ, which isn't calculated. Correlations that make electrons heavier are left out.", "These are the figures of the magnetic order that is given, and can change much with that order.", "The remaining notes are on the crystal's structure and ground state.", "r²SCAN can give a metal moments that are too large, or that the real one lacks, and can choose the wrong order."], "values": {"plasma_frequency_eV": 4.97, "rms_fermi_velocity_1e5_m_per_s": 3.92, "resistivity_times_mean_free_path_1e-16_ohm_m2": 8.62, "lowest_plasma_frequency_eV": 4.81, "highest_plasma_frequency_eV": 5.04, "resistivity_times_mean_free_path_along_best_axis_1e-16_ohm_m2": 8.47, "resistivity_times_mean_free_path_along_worst_axis_1e-16_ohm_m2": 8.93}, "structure": {"cell": {"a": 3.865, "c": 7.697}, "sites": [["Ni", "1a", 0, 0, 0], ["Pt", "1c", 0.5, 0.5, 0], ["Pt", "1d", 0.5, 0.5, 0.5], ["Pt", "4i", 0, 0.5, 0.248], ["Cu", "1b", 0, 0, 0.5]], "relaxed_in": "r²SCAN", "starting_structure": "a calculated one from the Alexandria database"}, "ground_state": {"method": "r²SCAN", "program": "dft", "energy_above_hull_meV_per_atom": 8, "magnetic_order": "antiferromagnetic"}, "notes_on_the_results": {"notes": ["The plasma frequency is 5.04 eV in the ab plane and 4.81 along c, with a root mean square of 4.97. On their own k-mesh, these sums have 0.88 states per eV and atom at the Fermi level.", "The resistivity times λ is 8.47 × 10⁻¹⁶ Ω m² in the ab plane and 8.93 along c, with a harmonic mean of 8.62."]}, "run_times": {"this_property": ["r²SCAN single point with band energies, 71 runs (16 atoms, 392 k-points, spin-polarised): from 30 s (bands at 46 k-points) to 1.7 min (bands at 301 k-points) on 16 vCPUs (AMD EPYC), summing to 87 min.", "BoltzTraP2, band interpolation and Boltzmann transport, 5 runs (16 atoms, 30 bands): from 7 s (46 irreducible k-points) to 44 s (1,470 irreducible k-points) on 4 vCPUs (AMD EPYC), summing to 88 s.", "BoltzTraP2, band interpolation and Boltzmann transport, 2 runs (16 atoms, 30 bands): 2.6 min (3,919 irreducible k-points) and 12 min (10,736 irreducible k-points) on 32 vCPUs (AMD EPYC).", "Together these used 31 vCPU-hours."]}}